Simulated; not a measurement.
{"formula": "Cs2K3NpS6", "space_group": "C2/m", "property": "relaxed structure and formation energy", "method": {"name": "r²SCAN+rVV10", "program": "dft", "known_error": "On compounds of Pa to Cm in our tests, with or without rVV10, it missed over 50 measured formation enthalpies by 0.07 to 0.08 eV per atom and 147 volumes by 2.2% on average."}, "notes": ["A learned potential took the relaxation's first steps, and DFT finished it. No distortion of lower symmetry was looked for, except any that an order of spins or orbitals brings, so the crystal may be unstable against one.", "The values with spin–orbit coupling rest on a further run, with no atom moved. All the others leave it out. With Pa to Cm we haven't tested the coupling's effect on the formation energy against measurement, and it can differ much between functionals and between programs.", "The hull is built from a list of measured and predicted phases of these elements, in the same method. Most of those were relaxed by a learned potential and then loosely by DFT, which in a few left the potential's cell as it was.", "In our tests the cohesive energies of Th to Cm missed by up to 1 eV per atom.", "A label such as K1 counts that element's sites, in the structure's order.", "The formation energy is relative to bcc Cs, bcc K, α-Np and orthorhombic S₈.", "Our list of phases has no other structure of this formula, so none was compared.", "Neptunium has no stable isotope, so this crystal is radioactive.", "With spin–orbit coupling a gap in r²SCAN+rVV10 is usually too narrow, so it needn't be nearer the real one than the gap without."], "caution": "Some of these results are doubtful; see the notes after them.", "values": {"formation_energy_eV_per_atom": -1.297, "energy_above_hull_meV_per_atom": 161, "cohesive_energy_eV_per_atom": 3.6, "band_gap_eV": 0.54, "gap_is_direct": true, "least_direct_gap_eV": 0.54, "density_g_per_cm3": 3.55, "volume_Å3_per_atom": 31.67, "magnetic_order": "none", "formation_energy_with_spin_orbit_eV_per_atom": -1.319, "band_gap_with_spin_orbit_eV": 0.37, "least_direct_gap_with_spin_orbit_eV": 0.42, "dimensions_of_bonding": 3, "is_polar": false, "nearest_neighbours_Å": {"Np–S": 2.47, "K–S": 3.07, "Cs–S": 3.38}, "neighbours": {"Cs": "6 S (4 at 3.38 and 2 at 3.47 Å)", "K1": "4 S at 3.07 Å [KS₄ square, angles 72 to 108°]", "K2": "6 S (4 at 3.14 and 2 at 3.69 Å)", "Np": "6 S (2 at 2.47 and 4 at 2.54 Å) [NpS₆ octahedron]", "S1": "1 Np at 2.47 Å, 2 K at 3.14 Å and 2 Cs at 3.38 Å", "S2": "1 Np at 2.54 Å, 3 K (1 at 3.07, 1 at 3.14 and 1 at 3.69 Å) and 2 Cs at 3.38 and 3.47 Å"}, "lowest_mixture_of_other_formulas": [{"formula": "K2NpS3", "space_group": "C2/m", "share_of_atoms": 0.5, "formation_energy_eV_per_atom": -1.769, "structure_is_from": "Alexandria"}, {"formula": "Cs2S2", "space_group": "Pbam", "share_of_atoms": 0.333, "formation_energy_eV_per_atom": -1.16, "structure_is_by_analogy": true}, {"formula": "K2S2", "space_group": "P-62m", "share_of_atoms": 0.167, "formation_energy_eV_per_atom": -1.119, "structure_is_from": "the Materials Project"}], "energy_above_that_mixture_meV_per_atom": 161}, "structure": {"cell": {"a": 8.244, "b": 13.84, "c": 7.262, "beta": 113.46}, "sites": [["Cs", "4g", 0, 0.1632, 0], ["K", "2c", 0, 0, 0.5], ["K", "4h", 0, 0.3262, 0.5], ["Np", "2b", 0, 0.5, 0], ["S", "4i", 0.3271, 0, 0.2106], ["S", "8j", 0.2009, 0.3705, 0.2218]], "relaxed_in": "r²SCAN+rVV10", "before_relaxation": {"source": "a calculated one from the Alexandria database", "space_group": "C2/m", "cell": {"a": 8.205, "b": 14.311, "c": 7.558, "beta": 112.29}, "sites": [["Cs", "4g", 0, 0.1692, 0], ["K", "2c", 0, 0, 0.5], ["K", "4h", 0, 0.3455, 0.5], ["Np", "2b", 0, 0.5, 0], ["S", "4i", 0.3131, 0, 0.1962], ["S", "8j", 0.1957, 0.375, 0.2156]]}}, "notes_on_the_results": {"notes": ["With a gap as narrow as this crystal's, r²SCAN+rVV10 can put the wrong valley lowest, as it does in Ge.", "The Cs₂S₂ in the mixture lies 13 meV per atom below a measured form, which is in space group Immm (COD 1529661).", "No moments survive from a start with parallel spins. The first, coarse run had moments, which died in the relaxation.", "The band gap is direct, at the zone-boundary point k = (0.5, 0.5, −0.5). The conduction bands are as low at the zone-boundary point k = (0, 1, 0.5), to within 0.01 eV. Here k is in the reciprocal axes of the conventional cell.", "Spin–orbit coupling changes the gap by at most a third, and on average narrows the direct gaps by under a third of the least one, so the bands are taken not to be inverted by it.", "At its size, the gap in r²SCAN+rVV10 is typically 20 to 40% too narrow, by our tests, and can be under half the real one."]}, "run_times": {"relaxation_and_ground_state": ["The learned potential PET-OMat, first guess at the structure, which DFT may not use (12 atoms): 12 s on 4 vCPUs (AMD EPYC).", "r²SCAN+rVV10 single point, 2 runs (12 atoms): 56 s (36 k-points) and 2.9 min (3×3×3 k-mesh, spin-polarised) on 4 vCPUs (Intel Xeon).", "r²SCAN+rVV10 single point, 3 runs (12 atoms): from 24 s (5×5×5 k-mesh) to 91 s (3×3×3 k-mesh, spin-polarised) on 16 vCPUs (Intel Xeon), summing to 2.5 min.", "r²SCAN+rVV10 relaxation, 2 runs (12 atoms, 5×5×5 k-mesh, spin-polarised, 8 steps): 4.8 to 6.8 min each on 16 vCPUs (Intel Xeon).", "r²SCAN+rVV10 single point with band energies, 3 runs (12 atoms, 80 k-points): from 12 s (bands at 15 k-points) to 35 s (bands at 129 k-points) on 16 vCPUs, summing to 72 s.", "r²SCAN+rVV10+SOC single point with band energies, 2 runs (12 atoms, 36 k-points): 1.8 min (bands at 11 k-points) and 5.6 min (with a search for the band edges over many further k-points) on 16 vCPUs (Intel Xeon).", "Together these used 6.3 vCPU-hours."]}}